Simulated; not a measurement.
{"formula": "CaSn2F6", "space_group": "C2/c", "property": "orbital make-up of the electronic states", "method": {"name": "r²SCAN, with Löwdin's projections of the states", "program": "our DFT code", "known_error": "In our tests on 61 crystals, our DFT code and VASP agreed within 0.05 eV on a centre and 1 point on a share nine times in ten, but another choice of orbitals often changes a share by 10 to 60% of itself, and typically moves a centre by 0.1 eV, or by 0.3 for an early metal's d and 0.7 for a metal's p."}, "notes": ["Our DFT code projects the states on free atoms' orbitals, made orthogonal by Löwdin's method, and our own script averages over energy, so counts and shares are approximate.", "A shell's centre is the mean energy of the middle 80% of its filled states, over all its element's atoms, and its marks are the means around their 10% and 90% points. Its count includes its share of the bonds, so a formally empty shell has one too.", "What a shell has below the lowest energy that is counted, as in the 2s bands of N, O and F, is left out, so its count can be short.", "Energies are from the valence-band top, and states are counted down to −12 eV, or −17 for Sn 5s. A shell may have gaps between its marks, so its centre is a mean and needn't be a level. Weight in a distant band can pull a mark far out, and the centre too.", "The shares of the highest filled and the lowest empty state are means over any states that are degenerate with them. Those within 0.3 eV can differ, since a flatter band nearby can outweigh that state.", "The rest of the states lies in shells that aren't named, such as most elements' outer s, or in no orbital, as between the atoms. Most metals' empty p shells aren't projected on, so their neighbours' counts and shares take in part of that weight.", "The empty d shell of Ca is projected on for the shares, and not for the counts.", "The d shell of Ca is wide enough to take in part of the neighbours' states, so its weight in the filled states can be too high.", "These states are calculated without spin–orbit coupling, which would split Sn 5p.", "The remaining notes are on the crystal's structure and ground state.", "The gap of a halide in r²SCAN is typically 25 to 35% too narrow, by our tests."], "caution": "The crystal's structure or ground state is in some doubt; see the notes after the results.", "values": {"filled_shells": {"Sn 5s": {"electrons_per_atom": 1.6, "centre_eV": -3.5, "lower_mark_eV": -7.5, "upper_mark_eV": -0.3}, "Sn 5p": {"electrons_per_atom": 0.9, "centre_eV": -3.5, "lower_mark_eV": -5.6, "upper_mark_eV": -0.5}, "F 2p": {"electrons_per_atom": 5.7, "centre_eV": -4.11, "lower_mark_eV": -5.9, "upper_mark_eV": -2.8}}, "shares_within_0.3_eV_of_the_valence_band_top_percent": {"Sn 5s": 54, "F 2p": 29, "Sn 5p": 15, "the rest": 1}, "shares_within_0.3_eV_of_the_conduction_band_bottom_percent": {"Sn 5p": 67, "F 2p": 12, "Sn 5s": 7, "Ca 3d": 2, "the rest": 12}, "shares_of_the_highest_filled_state_percent": {"Sn 5s": 55, "F 2p": 29, "Sn 5p": 16, "the rest": 1}, "shares_of_the_lowest_empty_state_percent": {"Sn 5p": 67, "F 2p": 13, "Sn 5s": 6, "Ca 3d": 3, "the rest": 11}}, "structure": {"cell": {"a": 9.587, "b": 11.354, "c": 5.371, "beta": 103.36}, "sites": [["Ca", "4e", 0, 0.1214, 0.25], ["Sn", "8f", 0.1748, 0.3874, 0.1033], ["F", "8f", 0.1269, 0.3025, 0.414], ["F", "8f", 0.1357, 0.1971, 0.981], ["F", "8f", 0.1401, 0.0408, 0.6178]], "relaxed_in": "r²SCAN", "starting_structure": "a calculated one from the Alexandria database"}, "ground_state": {"method": "r²SCAN", "program": "our DFT code", "energy_above_hull_meV_per_atom": 47, "magnetic_order": "none"}, "notes_on_the_results": {"notes": ["The remaining notes are on the crystal's structure and ground state.", "The crystal lies 47 meV per atom above another structure of this formula, a measured one (COD 1526708) in space group P-1."]}, "run_times": {"this_property": ["Our DFT code, r²SCAN single point with density of states, 2 runs (18 atoms, 80 k-points, 704-point k-mesh for the density of states): 30 to 32 s each on 16 vCPUs (AMD EPYC).", "Of these, the runs added for the analysis of the shells (methods run: r²SCAN) used 8.0 vCPU-minutes.", "Of these, the runs added for the analysis of the band edges (methods run: r²SCAN) used 8.5 vCPU-minutes.", "A calculation may also rest on runs that weren't added for it."]}}